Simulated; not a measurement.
{"formula": "KI", "space_group": "Fm-3m", "property": "the gap in a hybrid made for molecules, with unscreened exchange at long range", "method": {"name": "a long-range corrected hybrid, starting from the crystal as relaxed in r²SCAN+rVV10", "program": "dft", "settings": {"hybrid": "LC-wPBE"}, "run_in": "LC-ωPBE", "as_run": ["The DFT code calculated the crystal as relaxed in r²SCAN+rVV10, with no atom moved, in LC-ωPBE, which has no exact exchange at short range and 100% at long range, on PBE."], "in_general": "CAM-B3LYP (Yanai et al., 2004) and LC-ωPBE (Vydrov and Scuseria, 2006) lack a crystal's screening. Spin–orbit coupling and zero-point motion are left out. Allowing for those, in our tests CAM-B3LYP's gaps were 1 to 3 eV too wide in semiconductors and main-group oxides, and LC-ωPBE's 4 to 5, reaching 5 and 7 with partly filled d shells. CAM-B3LYP was within about 1 eV in alkali halides and alkaline-earth fluorides. The DFT code gives the levels and the moments. Our own scripts find the band edges, taking levels between the k-mesh's points from a like hybrid of shorter range.", "caveats": ["Spin–orbit coupling, which is left out, may narrow this gap. In our tests on 207 iodides, pooled over methods from PBE and r²SCAN to hybrids and G₀W₀, it took 0.2 eV off the gap in the median, and up to 0.5."]}, "notes": ["The DFT code calculated the crystal as relaxed in r²SCAN+rVV10, with no atom moved, in LC-ωPBE, which has no exact exchange at short range and 100% at long range, on PBE."], "values": {"band_gap_by_LC-ωPBE_in_eV": 9.89}, "structure": {"cell": {"a": 7.006}, "sites": [["K", "4a", 0, 0, 0], ["I", "4b", 0.5, 0.5, 0.5]], "relaxed_in": "r²SCAN+rVV10", "starting_structure": "a measured one from the Crystallography Open Database"}, "notes_on_the_results": {"notes": ["Band gap (LC-ωPBE): 9.89 eV, direct, at Γ. Spin–orbit coupling, which is left out, may narrow this gap. In our tests on 207 iodides, pooled over methods from PBE and r²SCAN to hybrids and G₀W₀, it took 0.2 eV off the gap in the median, and up to 0.5. r²SCAN+rVV10's own gap is 4.58 eV, and direct."]}, "run_times": {"this_calculation": ["LC-ωPBE single point (2 atoms, 4×4×4 k-mesh): 3 s on 16 vCPUs (Intel Xeon)."]}}